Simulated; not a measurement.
{"formula": "BiAlS2", "space_group": "P3m1", "property": "plasma frequency and Fermi velocity", "method": {"name": "r²SCAN+rVV10", "program": "The DFT code and BoltzTraP2 26.3.1", "known_error": "In our tests on 28 metals, its plasma frequencies missed the measured ones by 13% in the median and were mostly too high, most of all in the magnets Fe and FeSn, at 1.7 and 2.6 times the measured."}, "notes": ["BoltzTraP2 interpolated the bands from 619 irreducible k-points. The sums over the Fermi surface are at 300 K, without spin–orbit coupling. The plasma frequency is Drude's, unscreened. All electrons are taken to have one mean free path λ, which isn't calculated. Correlations that make electrons heavier are left out."], "caution": "The crystal's structure or ground state is in some doubt; see the notes after the results.", "structure": {"cell": {"a": 3.493, "c": 8.048}, "sites": [["Bi", "1a", 0, 0, 0], ["Al", "1b", "1/3", "2/3", 0.4935], ["S", "1a", 0, 0, 0.3239], ["S", "1c", "2/3", "1/3", 0.6497]], "relaxed_in": "r²SCAN+rVV10", "starting_structure": "a calculated one from the Alexandria database"}, "values": {"plasma_frequency_eV": 4.98, "rms_fermi_velocity_1e5_m_per_s": 13.1, "resistivity_times_mean_free_path_1e-16_ohm_m2": 26.1, "lowest_plasma_frequency_eV": 0.41, "highest_plasma_frequency_eV": 6.1, "resistivity_times_mean_free_path_along_best_axis_1e-16_ohm_m2": 17.4, "resistivity_times_mean_free_path_along_worst_axis_1e-16_ohm_m2": null}, "ground_state": {"method": "r²SCAN+rVV10", "program": "dft", "energy_above_hull_meV_per_atom": 34, "magnetic_order": "none"}, "notes_on_the_results": {"notes": ["The plasma frequency is 6.10 eV in the ab plane and 0.41 along c, with a root mean square of 4.98. On their own k-mesh, these sums have 0.12 states per eV and atom at the Fermi level.", "The resistivity times λ is 17.4 × 10⁻¹⁶ Ω m² in the ab plane and 3700 along c, with a harmonic mean of 26.1. A product of over 999 isn't given as a value, since it is only rough, and the k-mesh's noise can make it far too low.", "The remaining notes are on the crystal's structure and ground state.", "Another structure of this formula, one from Alexandria in space group R-3m, lies 29 meV per atom below the crystal."]}, "run_times": {"this_property": ["r²SCAN+rVV10 single point with band energies, 4 runs (4 atoms, 605 k-points): from 9 s (bands at 96 k-points) to 13 s (bands at 320 k-points) on 4 vCPUs (AMD EPYC), summing to 44 s.", "r²SCAN+rVV10 single point with band energies (4 atoms, 605 k-points, bands at 619 k-points): 7 s on 16 vCPUs (AMD EPYC).", "BoltzTraP2, band interpolation and Boltzmann transport, 3 runs (4 atoms, 2 bands): from 5 s (96 irreducible k-points) to 6 s (619 irreducible k-points) on 4 vCPUs (AMD EPYC), summing to 16 s.", "Together these used 5.9 vCPU-minutes."]}}